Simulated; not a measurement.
{"formula": "Pb2(SO4)F2", "space_group": "C2/c", "property": "point defect", "of": {"defect": "F on O's site", "site": ["O", "8f", 0.0899, 0.3609, 0.2874]}, "method": {"name": "r²SCAN supercell at one k-point, searched from several starting structures in PBEsol, corrected for its size, and set against HSE06's band edges", "program": "VASP 6.6.1, with our DFT code for the band edges and the permittivity, and pydefect 0.10.1 for the correction"}, "notes": ["Charges from +1 to −1 were calculated, in a supercell of 54 atoms whose images lie 9.6 Å apart. There, at one mean-value k-point, away from Γ, VASP relaxed twelve defect structures with PBEsol, and then, with r²SCAN, the best at each charge that the defect held. A relaxation stops, often at its first step in the second functional, once it is predicted to gain under 4 meV more in the first or 8 meV in the second, and that gain is counted. One that runs out of steps may have up to 50 meV left. The size correction (after Kumagai and Oba) uses a static permittivity of 20 to 40 by axis. Of two sites it is on the one that is lowest at a charge of +1, by 0.02 eV in PBEsol. Its other charges were started only there, and on another site its levels may differ.", "Only the nearest neighbours are listed, so longer bonds may be left out. In such a compound of Pb, HSE06's gap may be too wide as well as too narrow, and the levels' depths err with it. The edges' error also passes into the formation energies of charged states, and of those with a shallow or localised carrier.", "The remaining notes are on the crystal's structure and ground state.", "The gap in r²SCAN is typically 20 to 30% too narrow, by our tests.", "With spin–orbit coupling a gap in r²SCAN is usually too narrow, so it needn't be nearer the real one than the gap without."], "values": {"host_band_gap_eV": 5.05, "stable_charges": [1, -1], "transition_levels": [{"charges": "+1/-1", "above_valence_band_eV": 2.2, "below_conduction_band_eV": 2.85}], "formation_energy_with_fermi_level_at_valence_band_top_eV": {"+1": -1.31, "-1": 3.09}, "formation_energy_with_fermi_level_in_mid_gap_eV": 0.57, "growth_for_these_energies": {"favours_the_defect": "most", "chemical_potentials_from_elements_at_0_K_eV": {"F": -2.41, "O": -1.68}, "in_equilibrium_with": ["elemental S", "solid PbF₂ from the Materials Project", "solid SO₂F₂ from the Materials Project"]}, "opposite_growth": {"chemical_potentials_from_elements_at_0_K_eV": {"F": -3.07, "O": -1.1}, "in_equilibrium_with": ["O₂ gas at 1000 K and 1 bar", "solid Pb₂O(SO₄) from the Materials Project"], "adds_to_formation_energy_eV": 1.24}}, "structure": {"cell": {"a": 14.317, "b": 4.434, "c": 8.643, "beta": 107.91}, "sites": [["Pb", "8f", 0.155, -0.0118, 0.0765], ["S", "4e", 0, 0.5463, 0.25], ["O", "8f", -0.0054, 0.2562, 0.6077], ["O", "8f", 0.0899, 0.3609, 0.2874], ["F", "8f", 0.2471, 0.4677, 0.1209]], "relaxed_in": "r²SCAN", "starting_structure": "a measured one from the Crystallography Open Database"}, "ground_state": {"method": "r²SCAN", "program": "our DFT code", "energy_above_hull_meV_per_atom": 0, "magnetic_order": "none"}, "notes_on_the_results": {"notes": ["Aligned by the mean electrostatic potential, HSE06's valence-band top lies 0.54 eV below r²SCAN's, and its conduction-band bottom 0.25 eV above r²SCAN's, whose gap is 4.26 eV with the supercell's settings. These values leave out spin–orbit coupling, which narrows the ground state's gap by 0.52 eV. Unless it is said below, a deep level stays put while those edges move, so its depth changes by that edge's shift.", "The level (+1/−1) takes more than one electron at once (negative U), and there the charge 0 lies 0.23 eV higher with its hole self-trapped (and its self-interaction taken out).", "At a charge of +1, it has 1 S at 1.61 Å, where O had 1 S at 1.48 Å. At a charge of −1, it has 3 Pb at 2.41 to 2.61 Å, 4 F at 2.44 to 2.87 Å, 1 S at 2.63 Å and 1 O at 2.79 Å, where O had 1 S at 1.48 Å, 1 O at 2.42 Å and 1 F at 2.82 Å, and lies 1.3 Å off the site, and one O atom has moved 0.8 Å away from the defect's site.", "The following capture's numbers are only for information, and aren't settled, since one of its two states is never stable. At a charge of 0 the defect can capture an electron from the conduction-band bottom, which frees 3.08 eV. The atoms then move, by 5.1 amu^½ Å in mass-weighted distance, and give 1.54 eV to phonons, so the emission peaks at 1.54 eV. Of that relaxation, 0.47 eV is the correction for the cell's size, mostly for the ions' polarisation beyond it. The motion and its forces are only those within the cell. By the forces that set off that motion, the phonons' mean energy is 79 meV, and so the Huang–Rhys factor is 19. That makes the band 0.82 eV wide at half its height in the cold, and 0.86 eV at 300 K. The two states' parabolas cross 0.39 eV up, which is the classical barrier to capture without light. Any error in HSE06's gap passes into these energies. This capture is at the level (0/−1), 1.97 eV above the valence-band top and 3.08 eV below the conduction-band bottom. That isn't among the levels above, since the state at a charge of 0 misses being stable by 0.23 eV where it comes nearest. In that state the hole traps itself. 35% of its orbital is on one S, with 46% in all on three O and 7% on one F nearby. The S's 3 bonds to O, of 1.54 Å, shorten by 0.06 Å. The S moves 0.21 Å relative to those neighbours.", "With the Fermi level at the valence-band top, the formation energy is 1.12 eV at a charge of 0. By these runs that charge is never stable.", "F₂ and O₂ are taken as no richer than at 1000 K and 1 bar, and all else is at 0 K. With the Fermi level less than 1.31 eV above the valence-band top, or less than 1.96 eV below the conduction-band bottom, its energy is below zero, so it would form until it had pushed the Fermi level back."], "on_the_method": {"known_error": "This sort of defect wasn't checked systematically, but donors' levels deeper than 0.1 eV were 0.4 eV from measured ones on average, and anion vacancies' 0.6 eV; formation energies were 0.5 eV off for Schottky and Frenkel pairs, nearly all in halides, and a like calculation of neutral oxygen vacancies was 0.8 eV off."}}, "run_times": {"this_property": ["Our DFT code, r²SCAN single point (18 atoms, 36 k-points): 10 s on 4 vCPUs (AMD EPYC).", "Our DFT code, r²SCAN single point (18 atoms, 144 k-points): 8 s on 16 vCPUs (AMD EPYC).", "Our DFT code, HSE06 single point with band energies (18 atoms, 30 k-points, bands at 3 k-points): 94 s on 16 vCPUs (AMD EPYC).", "Our DFT code, r²SCAN single point with band energies (18 atoms, 80 k-points, bands at 4 k-points): 16 s on 4 vCPUs (AMD EPYC).", "Our DFT code, r²SCAN DFPT Γ-point phonons, permittivity and Born charges with their ground state (18 atoms, 36 k-points, further k-points of its own for the field's response): 27 s on 16 vCPUs (AMD EPYC).", "pydefect, finite-size charge corrections, 14 runs: 2 to 3 s each on 4 vCPUs, summing to 30 s.", "Its runs, timed or not, include those on the perfect crystal, and any on an element, but not those behind its hull of competing phases."]}}